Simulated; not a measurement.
{"formula": "YAgSnS3", "space_group": "P2_1/m", "property": "spin–orbit splittings at the band edges", "method": {"name": "r²SCAN with spin–orbit coupling", "program": "dft", "known_error": "In our tests on 11 semiconductors with no atom heavier than tellurium, r²SCAN's split-off energies were typically 5% under the measured ones (in Carrier and Wei, arXiv:cond-mat/0403409), while its gaps are usually too narrow, and its spin splittings have had only one test against measurement (Sakano et al., arXiv:1205.3005)."}, "notes": ["The bands, and so the gap, were made self-consistent with spin–orbit coupling, with no atom moved.", "The crystal has an inversion, which with time reversal keeps every level twofold, so no band's spins are split.", "Coordinates of k are in the reciprocal axes of the conventional cell.", "The remaining notes are on the crystal's structure and ground state.", "r²SCAN puts Cu's and Ag's filled d levels too high, so such a compound's gap is typically 0.6 to 1.1 eV too narrow, and can close."], "structure": {"cell": {"a": 7.486, "b": 4.026, "c": 9.6, "beta": 104.78}, "sites": [["Ag", "2e", 0.1125, 0.25, 0.0844], ["Y", "2e", 0.7163, 0.25, 0.6482], ["Sn", "2e", 0.3183, 0.25, 0.8086], ["S", "2e", 0.0443, 0.25, 0.3266], ["S", "2e", 0.5581, 0.25, 0.3595], ["S", "2e", 0.6906, 0.25, 0.9469]], "relaxed_in": "r²SCAN", "starting_structure": "a calculated one from the Open Quantum Materials Database"}, "values": {"r²SCAN_gap_without_the_coupling_eV": 1.48, "r²SCAN_gap_with_the_coupling_eV": 1.45, "valence_top_at": "near k = (0.27, 0.1, −0.13)", "conduction_bottom_at": "zone-boundary point k = (0.5, 0, −0.5)", "valence_spin_splitting_meV": 0, "valence_spin_splitting_coefficient_α_eV_Å": 0, "conduction_spin_splitting_meV": 0, "conduction_spin_splitting_coefficient_α_eV_Å": 0}, "ground_state": {"method": "r²SCAN", "program": "dft", "energy_above_hull_meV_per_atom": 110, "magnetic_order": "none"}, "notes_on_the_results": {"notes": ["Without the coupling, neither edge is a threefold level that lies clear of the other bands, so no split-off energy is given."]}, "run_times": {"this_property": ["r²SCAN+SOC single point with band energies (12 atoms, 36 k-points, with a search for the band edges over many further k-points): 19 s on 16 vCPUs (Intel Xeon)."]}}